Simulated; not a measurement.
{"formula": "MnSnGeO6", "space_group": "P4_2nm", "property": "refractive index and optical absorption", "method": {"name": "r²SCAN+U by independent particles, moved to HSE06's gap, without excitons, local fields, phonons or spin–orbit coupling", "program": "dft", "known_error": "We have no test on magnets, and in our tests on 54 other crystals with direct gaps over 1.2 eV, it missed the refractive index measured below the gap by 3% on average."}, "notes": ["In a magnet one shift for all transitions is crude, and those within an ion's own shell, which colour many such crystals, are missing.", "The onsets share the error of HSE06's gap. In our tests on 44 magnetic insulators of 3d metals, HSE06 missed the measured gap, mostly an edge of absorption, by 0.7 eV on average, and was usually too wide.", "The remaining notes are on the crystal's structure and ground state.", "In our tests on oxides, the gap in r²SCAN with a U missed measured ones by 0.5 eV on average, and was about as often too wide as too narrow.", "r²SCAN+U can choose the wrong magnetic order, or give one to a crystal that really has none."], "structure": {"cell": {"a": 4.526, "c": 8.97}, "sites": [["Mn", "2a", 0, 0, 0], ["Sn", "2a", 0, 0, 0.3329], ["Ge", "2a", 0, 0, 0.6657], ["O", "4c", 0.1815, 0.1815, 0.8316], ["O", "4c", 0.2003, 0.2003, 0.5096], ["O", "4c", 0.2014, 0.2014, 0.1571]], "relaxed_in": "r²SCAN+U (U = 1.7 eV on Mn)", "starting_structure": "a calculated one from the Alexandria database"}, "values": {"refractive_index_at_long_wavelengths": 2.23, "electronic_permittivity": 4.98, "refractive_index_at_589_nm": 2.33, "refractive_index_at_589_nm_by_polarisation": {"across c": 2.29, "along c": 2.42}, "birefringence_at_long_wavelengths": 0.131, "birefringence_at_589_nm": 0.134, "abbe_number": null, "onset_of_direct_absorption_at_1_per_μm_eV": 3.32, "onset_above_band_gap_eV": 0.97, "onset_of_direct_absorption_at_10_per_μm_eV": 3.84, "direct_absorption_at_589_nm_per_μm": 0, "efficiency_of_an_ideal_solar_cell_0.5_μm_thick_by_direct_absorption_percent": 2.4}, "ground_state": {"method": "r²SCAN+U", "program": "dft", "energy_above_hull_meV_per_atom": 42, "magnetic_order": "ferromagnetic"}, "notes_on_the_results": {"notes": ["Every transition is moved up by 1.26 eV, which makes the least direct gap 2.75 eV, as in HSE06. The band gap in HSE06 is 2.35 eV, and without a phonon or the flip of a spin nothing is absorbed between the two.", "The transition across r²SCAN+U's least direct gap, at Γ, is forbidden or nearly so: its Kane energy 2|p|²/m is under 0.01 eV. The first transition at that point whose mean Kane energy is 1 eV or more lies 0.64 eV higher.", "Direct absorption that is under 1 per μm, but can still matter in a thick piece, begins at the least direct gap of 2.75 eV.", "Some polarisation reaches 1 per μm at 3.14 eV, and at 3.62 eV all of them do, a spread of 0.48 eV. By axis, it is first reached at 3.14 eV across c and 3.62 eV along c. In between, the strongest absorption falls back to 1.3 per μm, at 3.30 eV.", "Up to 10 eV, the mean ε₂, smoothed, has a peak of 5.6 at 5.3 eV.", "The mean index rises by 0.0896 from 656 to 486 nm, for an Abbe number of 14.9, which doesn't count, since with the flip of a spin the crystal could absorb some of that light across its band gap.", "Sunlight (AM1.5G) offers 8.3 mA/cm² above the band gap of 2.35 eV, of which a film 500 nm thick on a mirror, with no reflection at its front, absorbs 1.3 by direct transitions. With only the radiative loss of a perfect absorber with that gap, a film's efficiency would be 2.4%."]}, "run_times": {"this_property": ["HSE06 single point with band energies, 2 runs (18 atoms, 75 k-points, spin-polarised): 77 s (bands at 3 k-points) and 85 s (bands at 1 k-point) on 16 vCPUs (AMD EPYC).", "r²SCAN+U single point with independent-particle optics, 2 runs (18 atoms, 192 k-points, spin-polarised): 1.9 min (1 k-point for the optics, 33 empty bands) and 28 min (55 empty bands) on 4 vCPUs (AMD EPYC).", "Together these used 2.7 vCPU-hours."]}}